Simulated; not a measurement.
{"formula": "V3WAl", "space_group": "P-1", "property": "relaxed structure and formation energy", "method": {"name": "r²SCAN", "program": "dft", "known_error": "On alloys and other crystals with few anions or none in our tests, it missed measured formation enthalpies by 0.05 eV per atom and volumes by 1.5% on average. Its competing phases and elements may have used any of our builds. Put on one zero, their energies agreed within 0.13 meV per atom in nine of ten, but about one magnetic run in fifty ended in another state."}, "notes": ["A learned potential took the relaxation's first steps, and DFT finished it. No distortion of lower symmetry was looked for, except any that an order of spins or orbitals brings, so the crystal may be unstable against one.", "The values with spin–orbit coupling rest on a further run, with no atom moved. All the others leave it out.", "The hull is built from a list of measured and predicted phases of these elements, in the same method. Most of those were relaxed by a learned potential and then loosely by DFT, which in a few left the potential's cell as it was.", "In our tests the cohesive energies of 22 transition metals missed by 0.4 eV per atom on average, and a compound carries its elements' errors in proportion.", "The states at the Fermi level are averaged over about 0.1 eV.", "A label such as V1 counts that element's sites, in the structure's order.", "The formation energy is relative to bcc V, bcc W and fcc Al.", "Our list of phases has no other structure of this formula, so none was compared."], "values": {"formation_energy_eV_per_atom": -0.122, "energy_above_hull_meV_per_atom": 108, "cohesive_energy_eV_per_atom": 5.24, "band_gap_eV": 0.0, "states_at_fermi_level_per_eV_per_atom": 0.82, "unenhanced_sommerfeld_coefficient_mJ_per_K2_per_mol_of_atoms": 1.92, "density_g_per_cm3": 8.51, "volume_Å3_per_atom": 14.19, "magnetic_order": "none", "formation_energy_with_spin_orbit_eV_per_atom": -0.118, "band_gap_with_spin_orbit_eV": 0.0, "states_at_fermi_level_with_spin_orbit_per_eV_per_atom": 0.81, "dimensions_of_bonding": 3, "is_polar": false, "nearest_neighbours_Å": {"V–V": 2.53, "V–W": 2.55, "V–Al": 2.61}, "neighbours": {"V1": "8 V at 2.53 to 3.18 Å, 2 W at 2.66 and 2.99 Å and 3 Al (2 at 2.66 and 1 at 2.96 Å)", "V2": "8 V at 2.53 to 3.12 Å, 4 W (1 at 2.55, 1 at 2.65 and 2 at 3.05 Å) and 2 Al at 2.61 and 2.98 Å", "V3": "8 V at 2.55 to 3.14 Å, 3 W (1 at 2.65, 1 at 3.03 and 1 at 3.10 Å) and 3 Al (1 at 2.67, 1 at 2.96 and 1 at 3.11 Å)", "V4": "3 W (1 at 2.55, 1 at 2.64 and 1 at 3.07 Å), 9 V at 2.56 to 3.16 Å and 2 Al at 2.64 and 2.66 Å", "V5": "6 V at 2.55 to 3.15 Å, 3 W (1 at 2.59, 1 at 2.69 and 1 at 3.10 Å) and 5 Al at 2.69 to 3.06 Å", "V6": "9 V at 2.56 to 3.18 Å, 3 W (1 at 2.62, 1 at 2.63 and 1 at 3.04 Å) and 2 Al at 2.63 and 2.85 Å", "W1": "9 V (5 at 2.59 to 2.66 and 4 at 3.05 to 3.10 Å), 3 W (1 at 2.65, 1 at 2.76 and 1 at 3.08 Å) and 2 Al at 2.66 and 2.93 Å", "W2": "9 V at 2.55 to 3.07 Å and 5 W at 2.65 to 3.09 Å", "Al1": "8 V at 2.66 to 3.06 Å, 1 W at 2.66 Å and 4 Al (3 at 2.69 to 2.75 and 1 at 3.09 Å)", "Al2": "9 V at 2.61 to 3.11 Å, 3 Al (1 at 2.69, 1 at 2.75 and 1 at 3.09 Å) and 1 W at 2.93 Å"}, "lowest_mixture_of_other_formulas": [{"formula": "V3Al", "space_group": "Fm-3m", "share_of_atoms": 0.686, "formation_energy_eV_per_atom": -0.278, "structure_is_from": "our own calculations"}, {"formula": "V2W7", "space_group": "P-3m1", "share_of_atoms": 0.257, "formation_energy_eV_per_atom": -0.087, "structure_is_by_analogy": true}, {"formula": "VAl", "space_group": "Cmmm", "share_of_atoms": 0.057, "formation_energy_eV_per_atom": -0.31, "structure_is_from": "the Materials Project"}], "energy_above_that_mixture_meV_per_atom": 108}, "structure": {"cell": {"a": 5.055, "b": 7.416, "c": 7.992, "alpha": 82.01, "beta": 80.25, "gamma": 75.02}, "sites": [["V", "2i", 0.0071, 0.0456, 0.1687], ["V", "2i", 0.1071, 0.2554, 0.8754], ["V", "2i", 0.2304, 0.4609, 0.5723], ["V", "2i", 0.3387, 0.6347, 0.2775], ["V", "2i", 0.3862, 0.7485, 0.6202], ["V", "2i", 0.4227, 0.8501, 0.9841], ["W", "2i", 0.179, 0.3376, 0.2268], ["W", "2i", 0.2738, 0.5537, 0.9223], ["Al", "2i", 0.0757, 0.1538, 0.5321], ["Al", "2i", 0.4745, 0.9483, 0.3067]], "relaxed_in": "r²SCAN", "before_relaxation": {"source": "a calculated one from the Alexandria database", "space_group": "P-1", "cell": {"a": 5.085, "b": 7.478, "c": 8.013, "alpha": 81.68, "beta": 80.03, "gamma": 75.19}, "sites": [["V", "2i", 0.0084, 0.0464, 0.1678], ["V", "2i", 0.1065, 0.2546, 0.8753], ["V", "2i", 0.2302, 0.4602, 0.5723], ["V", "2i", 0.3385, 0.6365, 0.278], ["V", "2i", 0.3851, 0.749, 0.6203], ["V", "2i", 0.4223, 0.8501, 0.9854], ["W", "2i", 0.1796, 0.338, 0.2262], ["W", "2i", 0.2742, 0.5534, 0.9221], ["Al", "2i", 0.0755, 0.1536, 0.5324], ["Al", "2i", 0.4745, 0.9491, 0.3065]]}}, "notes_on_the_results": {"notes": ["No lower state came from starting with parallel or opposed spins."]}, "run_times": {"relaxation_and_ground_state": ["The learned potential PET-OMat, first guess at the structure, which DFT may not use (20 atoms): 8 s on 4 vCPUs (Intel Xeon).", "r²SCAN single point, 21 runs: from 15 s (20 atoms, 112 k-points, light settings) to 5.2 min (40 atoms, 64 k-points, spin-polarised, light settings) on 16 vCPUs, summing to 27 min.", "r²SCAN relaxation (20 atoms, 160 k-points, 6 steps): 73 s on 16 vCPUs (Intel Xeon).", "r²SCAN single point with band energies (20 atoms, 192 k-points, bands at 445 k-points): 70 s on 16 vCPUs (Intel Xeon).", "r²SCAN single point with density of states (20 atoms, 72 k-points, 576-point k-mesh for the density of states): 46 s on 16 vCPUs (Intel Xeon).", "r²SCAN+SOC single point with density of states (20 atoms, 72 k-points, 576-point k-mesh for the density of states): 2.6 min on 16 vCPUs (Intel Xeon).", "Together these used 8.8 vCPU-hours."]}}